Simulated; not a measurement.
{"formula": "AgCuHgSiS4", "space_group": "I-4", "property": "infrared spectrum", "method": {"name": "r²SCAN, from the harmonic vibrations at Γ and the Born charges", "program": "dft", "known_error": "In our tests of r²SCAN on 200 measured infrared and Raman lines of 41 crystals, half of the frequencies were within 1.6% and nine in ten within 7%, soft ones worst, but no intensity was compared with a measurement."}, "notes": ["By symmetry, the optical modes are 3A, seen in Raman spectra alone; and 6B + 6E, seen in both Raman and infrared spectra.", "The lines are at their harmonic, transverse frequencies. Stability away from Γ wasn't calculated. Only some are described one by one, mostly the strongest. Intensities are areas, averaged over directions and for a mole of the formula as it's written. A relative one has the largest as 100. Brackets give the direction of the field that is absorbed. Only the main shares of the kinetic energy are given. A line with no motion named may still stretch bonds.", "The values leave out spin–orbit coupling.", "The remaining notes are on the crystal's structure and ground state.", "r²SCAN puts Cu's and Ag's filled d levels too high, so such a compound's gap is typically 0.6 to 1.1 eV too narrow, and can close."], "values": {"infrared_active_lines": 12, "strongest_line_cm-1": 469, "its_intensity_km_per_mol": 1626, "total_intensity_km_per_mol": 2783, "highest_polar_longitudinal_frequency_cm-1": 511, "lines": [{"frequency_cm-1": 32, "symmetry": "E (⊥ c)", "relative_intensity": 1, "raman_active": true, "kinetic_energy": "Hg 45%, Ag 34%"}, {"frequency_cm-1": 152, "symmetry": "E (⊥ c)", "relative_intensity": 24, "raman_active": true, "kinetic_energy": "S 48%, Cu 22%, Si 15%"}, {"frequency_cm-1": 152, "symmetry": "B (∥ c)", "relative_intensity": 5, "raman_active": true, "kinetic_energy": "Cu 41%, S 38%"}, {"frequency_cm-1": 236, "symmetry": "E (⊥ c)", "relative_intensity": 3, "raman_active": true, "kinetic_energy": "S 88%"}, {"frequency_cm-1": 275, "symmetry": "B (∥ c)", "relative_intensity": 4, "raman_active": true, "kinetic_energy": "S 86%"}, {"frequency_cm-1": 277, "symmetry": "E (⊥ c)", "relative_intensity": 9, "raman_active": true, "kinetic_energy": "S 80%", "motion": "stretches Cu–S"}, {"frequency_cm-1": 469, "symmetry": "E (⊥ c)", "relative_intensity": 100, "raman_active": true, "kinetic_energy": "Si 62%, S 38%", "motion": "stretches Si–S"}, {"frequency_cm-1": 496, "symmetry": "B (∥ c)", "relative_intensity": 22, "raman_active": true, "kinetic_energy": "Si 63%, S 37%", "motion": "stretches Si–S"}], "all_absorbing_lines_cm-1": [32, 48, 59, 92, 152, 152, 236, 275, 277, 469, 496], "their_relative_intensities": [1, 0, 0, 1, 24, 5, 3, 4, 9, 100, 22]}, "structure": {"cell": {"a": 5.574, "c": 10.658}, "sites": [["Ag", "2a", 0, 0, 0], ["Cu", "2b", 0, 0, 0.5], ["Hg", "2c", 0, 0.5, 0.25], ["Si", "2d", 0, 0.5, 0.75], ["S", "8g", 0.1969, 0.2662, 0.6278]], "relaxed_in": "r²SCAN", "starting_structure": "a calculated one from the Open Quantum Materials Database"}, "ground_state": {"method": "r²SCAN", "program": "dft", "energy_above_hull_meV_per_atom": 7, "magnetic_order": "none"}, "notes_on_the_results": {"notes": ["The Born charges, as means over directions and each element's atoms, are 1.07 for Ag, 0.83 for Cu, 2.72 for Hg, 3.00 for Si and −1.91 for S."]}, "run_times": {"this_property": ["r²SCAN DFPT Γ-point phonons, permittivity and Born charges with their ground state (8 atoms, 245 k-points, 2,400-point k-mesh for the field's response in a reduced basis): 13 min on 16 vCPUs (AMD EPYC)."]}}